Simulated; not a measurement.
{"step": "Al(dmap)(CH3)* → Al(CH3)* + dmap*", "abbreviations": {"dmap": "1-dimethylamino-2-propoxide, C5H12NO"}, "face": "θ-CuAl₂(101)", "about": "Part of a network of reactions for the thermal atomic layer deposition of CuAl2 on itself. The slab was cut from the crystal at rev-vdW-DF2's lattice (a = 6.044, c = 4.870 Å), and is 6.3 Å thick, with its lowest 42% of atoms held and Al and Cu outermost. In rev-vdW-DF2 its surface energy is 20% above that of the lowest face that was tried, (001), at chemical potentials midway between those of the film's equilibria with its two neighbouring solids. In rev-vdW-DF2's tests of this slab with Cl, CO and an adatom, a finer k-mesh than the energies' moved an energy of adsorption by up to 0.03 eV (2.5%), a wider cell (where the site was the same) by 0.01 eV (1.1%), and more held layers by 0.11 eV (10.4%), where the percentages are of those energies' mean size. By rev-vdW-DF2's static energies this ending would take up more Al even at the film's Al-poor limit, so a lone fragment here binds to a face that would probably be partly covered. The film is taken to be this form of the crystal, though it may grow in another, or be amorphous.", "method": "Plane-wave PAW DFT in our DFT code. rev-vdW-DF2 made the structures and vibrations, from starts that learned potentials proposed, and r²SCAN+rVV10, optB88-vdW and RPBE are single points on those structures. optB88-vdW is close kin to rev-vdW-DF2, so their agreement shows little, and RPBE has no dispersion, so it binds large fragments too weakly. A star marks what is adsorbed. Each fragment is alone in its cell on a clean face, where a film that grows is crowded and rough. Energies are electronic, with no zero-point energy unless they say so. The slab is Al48Cu24, with its lowest 30 atoms held, in a cell of 1.41 nm² by 25 Å, with a dipole correction. Its k-mesh is 2×2 shifted for structures and 3×3 shifted for energies, which are extrapolated from a Gaussian smearing of 0.2 eV. Each energy had a search for lower electronic states. rev-vdW-DF2's also tested for a magnet, and the other methods have spin only where it found one. Wavenumbers are with the slab held still, so by the reduced mass the stretch of a bond to one of its atoms is too low, by up to about half where that atom is much the lighter. Reactants and products are each at their lowest found, and apart, from runs that aren't among those timed here. Atoms count as bonded within 1.22 times the sum of their covalent radii plus 0.1 Å, and hollows of different stacking aren't told apart.", "search": "The learned potential PET-MAD began 32 scans, and refined the lowest, which it also tried at 24 other places. Another learned potential climbed from 32 copies of the lowest tops. DFT tried 4 of the lowest paths, and a lower one may exist. Moves between sites and conformers are taken to be faster than the step. One calculator jumped between all these structures, which is the likely cause of any warning on its trajectory's energy.", "known_errors": ["Against 15 barriers of small molecules on Ru, Rh, Ir and NiAl, derived from measurements (three are those of functionals that match molecular beams, one of them RPBE), the mean absolute error was 0.41 eV (46% of the mean size) in rev-vdW-DF2, 0.50 (55%) in r²SCAN+rVV10, 0.35 (39%) in optB88-vdW and 0.16 (18%) in RPBE. On average rev-vdW-DF2 put the 7 from the gas 0.56 eV (77%) too low, the 5 splittings on the surface 0.29 eV (31%) too low and the 3 recombinations 0.28 eV (22%) too high. In rev-vdW-DF2, 29 differences between them of over 0.2 eV (0.87 on average) were 58% off, and 86% had the right sign. So rev-vdW-DF2 missed our pass mark (0.2 eV and 25%, with differences under 50% off and 85% right in sign). RPBE met it. Trends between faces are barely tested. No measured case had a halogen, a precursor or a large ligand, or was on Mo or a silicide.", "In all 26 whole reactions that were checked against tabulated enthalpies (of metal halides, carbonyls and RuO₄), all four methods put the way from the gaseous precursor to the film too far uphill, by a mean 1.6 to 1.9 eV a molecule (47% to 57% of the mean size). Their spread doesn't show this error, and how it's shared among the steps is unknown.", "A random 162 steps were searched again on PET-MAD alone, about three times as hard and from another seed. In rev-vdW-DF2 its top was over 0.1 eV lower (about 14% of a typical barrier) in 24, and that much higher in 11. Only 10 of the lower ones were converged saddles that lead to the products, and those were at most 0.5 eV lower.", "As a test of the program alone, VASP made r²SCAN+rVV10 single points on the same structures for 1099 steps of smaller fragments without spin. Its barriers differed from our DFT code's by a mean 0.004 eV (0.6% of their mean size), and by at most 0.03."], "outcome": "The top is a saddle that was converged on DFT's forces, with a negative curvature along its mode. DFT relaxations from its two sides gave the structures before and after it. Those could stop at 0.05 eV/Å, so either may be a shelf and no true minimum.", "top_above_the_reactants_eV": {"rev-vdW-DF2": 1.4, "r²SCAN+rVV10": 1.51, "optB88-vdW": 1.42, "RPBE": 1.26, "range": "0.25 eV, 18% of their mean size (0.11 eV without RPBE)"}, "reaction_energy_eV": {"rev-vdW-DF2": 0.49, "r²SCAN+rVV10": 0.63, "optB88-vdW": 0.55, "RPBE": 0.54, "range": "0.14 eV, 25% of their mean size (0.14 eV without RPBE)", "signs": "agree"}, "rates": {"about": "By transition-state theory, at kT/h over the highest in free energy of the top and the two sides, with no tunnelling, diffusion or count of equivalent paths. Where two fragments meet, a constant is per site, and is to be multiplied by both coverages. The adsorbate's atoms vibrate harmonically on a rigid slab, with imaginary modes and those under 50 cm⁻¹ raised to that, which understates the entropy of what is loosely bound.", "°C": [200, 300, 400], "forward": {"rev-vdW-DF2_zero_point_change_to_the_top_eV": -0.06, "rev-vdW-DF2_prefactor_over_the_top_at_300_°C_per_s": "3.4e+13", "log10_rate_constant_per_s": {"rev-vdW-DF2": [-0.8, 1.7, 3.5], "r²SCAN+rVV10": [-2.0, 0.7, 2.7], "optB88-vdW": [-1.1, 1.5, 3.3], "RPBE": [0.6, 2.9, 4.6], "range": [2.6, 2.2, 1.9], "range_without_RPBE": [1.2, 1.0, 0.8]}}, "backward": {"rev-vdW-DF2_zero_point_change_to_the_top_eV": -0.01, "rev-vdW-DF2_prefactor_over_the_top_at_300_°C_per_s": "5.0e+12", "log10_rate_constant_per_s": {"rev-vdW-DF2": [3.1, 4.8, 6.0], "r²SCAN+rVV10": [3.5, 5.1, 6.2], "optB88-vdW": [3.5, 5.1, 6.2], "RPBE": [5.1, 6.5, 7.4], "range": [2.0, 1.7, 1.4], "range_without_RPBE": [0.4, 0.3, 0.2]}}}, "in_rev-vdW-DF2": {"apart": {"Al(dmap)(CH3)*": "Al to 1 Al and 1 Cu; O to 1 Al", "Al(CH3)*": "Al to 5 Al and 1 Cu", "dmap*": "O to 2 Al; N to 1 Al"}, "along_the_path": {"before": {"eV_against_the_top_on_the_structures_mesh": -1.33, "parting_Al1–N16_Å": 2.1, "bonded": "Al to 1 Al and 1 Cu; O to 1 Al"}, "top": {"eV_against_the_top_on_the_structures_mesh": 0.0, "parting_Al1–N16_Å": 3.2, "bonded": "Al to 2 Al and 1 Cu; O to 1 Al and 1 Cu"}, "after": {"eV_against_the_top_on_the_structures_mesh": -0.62, "parting_Al1–N16_Å": 4.81, "bonded": "Al to 5 Al and 1 Cu; O to 1 Al and 1 Cu; N to 1 Al"}}, "at_the_top": {"bonds_to_the_slab_Å": {"Al1–Cu(s)": [2.31], "Al1–Al(s)": [2.79, 2.97], "O12–Al(s)": [1.76], "O12–Cu(s)": [2.18]}, "own_bonds_Å": {"Al1–C2": 1.97, "C6–C10": 1.52, "C10–O12": 1.44, "C10–C13": 1.54, "C13–N16": 1.48, "N16–C17": 1.47, "N16–C21": 1.47}, "bader_charge_e": -0.17, "bader_charges_e": {"Al1": 1.37, "C2": -0.73, "C6": 0.02, "C10": 0.5, "O12": -1.35, "C13": 0.31, "N16": -0.95, "C17": 0.32, "C21": 0.32}, "work_function_eV": {"clean": 4.6, "with_it": 3.73}, "d_band_centre_of_the_bonded_atoms_when_clean_eV": -3.3, "largest_move_of_a_slab_atom_Å": 0.56, "wavenumbers_cm-1": "92i 28 47 54 72 80 95 108 123 137 151 198 213 221 259 277 312 322 368 384 435 448 488 616 620 627 640 783 852 888 936 981 1013 1055 1060 1078 1130 1145 1156 1171 1225 1288 1314 1334 1343 1364 1382 1389 1393 1409 1425 1428 1435 1437 1443 1453 1458 2837 2841 2850 2896 2927 2933 2956 2965 3001 3006 3008 3010 3017 3020 3061", "structure_Å": "Al1 0.00 0.00 1.38; C2 -1.10 -0.29 2.98; H3 -2.16 -0.24 2.70; H4 -0.92 -1.27 3.45; H5 -0.92 0.50 3.73; C6 2.65 -3.19 2.88; H7 1.69 -2.73 2.59; H8 2.78 -4.11 2.31; H9 2.61 -3.45 3.95; C10 3.81 -2.25 2.59; H11 4.75 -2.73 2.93; O12 3.96 -2.11 1.17; C13 3.78 -0.87 3.27; H14 4.24 -0.97 4.27; H15 4.46 -0.22 2.68; N16 2.48 -0.18 3.40; C17 1.84 -0.55 4.67; H18 0.91 0.02 4.80; H19 1.59 -1.62 4.69; H20 2.51 -0.33 5.53; C21 2.68 1.27 3.37; H22 3.35 1.61 4.18; H23 3.12 1.57 2.41; H24 1.72 1.79 3.48; Al(s) 0.49 -2.04 -0.72; Cu(s) 1.48 0.32 -0.36; Al(s) 0.07 2.40 -0.03; Cu(s) 4.55 -3.64 -0.27; Al(s) 3.41 -1.05 -0.13"}}, "run_times": ["a search for a fragment's poses with the learned potential PET-MAD (96 atoms): 591 s on 16 vCPUs (AMD EPYC).", "a search for a step's saddles with the learned potential PET-MAD (96 atoms): 2,689 s on 16 vCPUs (Intel Xeon).", "rev-vdW-DF2 search for a saddle and its ends in our DFT code, with the learned potential PET-MAD choosing the steps, 2 runs (96 atoms): 677 to 1,163 s each on 16 vCPUs (AMD EPYC).", "rev-vdW-DF2 relaxation of a slab in our DFT code (72 atoms): 53 s on 16 vCPUs (Intel Xeon).", "rev-vdW-DF2 single point on a slab in our DFT code, with a search for lower electronic states, 3 runs (72 to 96 atoms): 18 to 295 s each on 16 vCPUs (AMD EPYC, Intel Xeon).", "r²SCAN+rVV10 single point on a slab in our DFT code, with a search for lower electronic states, 2 runs (72 to 96 atoms): 131 to 322 s each on 16 vCPUs (AMD EPYC, Intel Xeon).", "optB88-vdW single point on a slab in our DFT code, with a search for lower electronic states, 2 runs (72 to 96 atoms): 32 to 58 s each on 16 vCPUs (AMD EPYC, Intel Xeon).", "RPBE single point on a slab in our DFT code, with a search for lower electronic states, 2 runs (72 to 96 atoms): 27 to 36 s each on 16 vCPUs (AMD EPYC).", "searches for saddles and their ends with a learned potential, and not DFT (96 atoms): 18 s on one shared H100.", "rev-vdW-DF2 force constants of an adsorbate by finite differences in our DFT code, 4 runs (96 atoms): 537 to 2,335 s each on 16 vCPUs (AMD EPYC, Intel Xeon)."]}